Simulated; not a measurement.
{"formula": "Ga2AsP", "space_group": "I-42d", "property": "core-level binding energy in X-ray photoemission", "of": {"line": "P 2p3/2"}, "method": {"name": "HSE06 without the valence electrons' spin–orbit coupling, with a core electron taken out of one atom in a supercell of 64 atoms, and the valence electrons relaxed (ΔSCF)", "program": "dft", "known_error": "In our tests without moments, this calculation in HSE06 missed 25 measured lines of B to Ti by 0.45 eV on average, mostly on the low side."}, "notes": ["The hole leaves the supercell charged. The DFT code adds 0.18 eV for its periodic images, with the electrons' permittivity of 10.3 that it gives in r²SCAN.", "Counted from the valence band's top, an energy tells as much of that top as of the atom's charge, and a spectrum that is counted from the Fermi level would lie higher.", "The energies are the calculation's own, with no measured line to set their scale. In the supercell, the DFT code's search for a lower state of the electrons was off. Satellites, vibrations and surfaces are left out.", "The remaining notes are on the crystal's structure and ground state.", "The gap in r²SCAN is typically 20 to 30% too narrow, by our tests."], "values": {"binding_energy_from_the_valence_band_top_eV": 128.17, "counted_from": "the valence band's top"}, "structure": {"cell": {"a": 5.558, "c": 11.104}, "sites": [["Ga", "8d", 0.2621, 0.25, 0.125], ["As", "4a", 0, 0, 0], ["P", "4b", 0, 0, 0.5]], "relaxed_in": "r²SCAN", "starting_structure": "a calculated one from the Alexandria database"}, "ground_state": {"method": "r²SCAN", "program": "dft", "energy_above_hull_meV_per_atom": 3, "magnetic_order": "none"}, "notes_on_the_results": {"notes": ["The same calculation in plain r²SCAN gives 130.24 eV. Part of that difference is the core's own, and alike in all of the element's crystals.", "The remaining notes are on the crystal's structure and ground state.", "An estimate puts this formula's other structure higher. It rests on a stored DFT result in the DFT code's r²SCAN+rVV10, shifted by a fit to the scale of the DFT code's r²SCAN. Only the shift depends on a structure that a learned potential relaxed."]}, "run_times": {"this_property": ["HSE06 single point (8 atoms, 72 k-points): 21 s on 16 vCPUs (AMD EPYC).", "r²SCAN DFPT permittivity and Born charges with their ground state (8 atoms, 147 k-points, 8×8×8 k-mesh for the density and further k-points of its own for the field's response): 41 s on 16 vCPUs (AMD EPYC).", "pydefect, image-charge correction: 2 s on 4 vCPUs (AMD EPYC).", "HSE06 ΔSCF core-level binding energy from a ground state and a spin-polarised core-hole run (64 atoms, 9 k-points): 42 min on 32 vCPUs (AMD EPYC).", "r²SCAN single point (8 atoms, 72 k-points): 9 s on 4 vCPUs (AMD EPYC).", "r²SCAN ΔSCF core-level binding energy from a ground state and a spin-polarised core-hole run (64 atoms, 9 k-points): 2.4 min on 16 vCPUs (AMD EPYC).", "Together these used 23 vCPU-hours."]}}